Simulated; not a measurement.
{"formula": "PdPt", "space_group": "I4_1/amd", "property": "plasma frequency and Fermi velocity", "method": {"name": "r²SCAN", "program": "The DFT code and BoltzTraP2 26.3.1", "known_error": "In our tests on 28 metals, its plasma frequencies missed the measured ones by 13% in the median and were mostly too high, most of all in the magnets Fe and FeSn, at 1.7 and 2.6 times the measured."}, "notes": ["BoltzTraP2 interpolated the bands from 5517 irreducible k-points. The sums over the Fermi surface are at 300 K, without spin–orbit coupling. The plasma frequency is Drude's, unscreened. All electrons are taken to have one mean free path λ, which isn't calculated. Correlations that make electrons heavier are left out.", "These are the figures of the magnetic order that is given, and can change much with that order.", "The remaining notes are on the crystal's structure and ground state.", "The magnetic orders were compared without spin–orbit coupling, which is strong on Pt, and can change which is lowest."], "caution": "The crystal's structure or ground state is in some doubt; see the notes after the results.", "structure": {"origin_choice": 2, "cell": {"a": 3.933, "c": 7.817}, "sites": [["Pd", "4a", 0, 0.75, 0.125], ["Pt", "4b", 0, 0.25, 0.375]], "relaxed_in": "r²SCAN", "starting_structure": "a calculated one from the Alexandria database"}, "values": {"plasma_frequency_eV": 6.35, "rms_fermi_velocity_1e5_m_per_s": 4.42, "resistivity_times_mean_free_path_1e-16_ohm_m2": 6.57, "lowest_plasma_frequency_eV": 5.85, "highest_plasma_frequency_eV": 6.58, "resistivity_times_mean_free_path_along_best_axis_1e-16_ohm_m2": 6.23, "resistivity_times_mean_free_path_along_worst_axis_1e-16_ohm_m2": 7.37, "spin_polarisation_of_current_percent": -10}, "ground_state": {"method": "r²SCAN", "program": "dft", "energy_above_hull_meV_per_atom": 9, "magnetic_order": "ferromagnetic"}, "notes_on_the_results": {"notes": ["The plasma frequency is 6.58 eV in the ab plane and 5.85 along c, with a root mean square of 6.35.", "The resistivity times λ is 6.23 × 10⁻¹⁶ Ω m² in the ab plane and 7.37 along c, with a harmonic mean of 6.57.", "The mean plasma frequency is 4.26 eV for the majority spin and 4.70 eV for the minority spin, which add in squares. In these sums the two spins have 0.39 and 0.80 states per eV and atom, with root-mean-square velocities of 5.19 and 3.99 × 10⁵ m/s. With one relaxation time, the current's spin polarisation is 10%, in favour of the minority spin.", "The remaining notes are on the crystal's structure and ground state.", "The crystal lies 9 meV per atom above another structure of this formula, one from the Materials Project in space group R-3m.", "DFT often gives a metal weak moments that the real one lacks, so this one's may not be real.", "Spin–orbit coupling takes the ground state's density of states at the Fermi level from 1.14 to 1.48 per eV per atom. So large a change may come from a sharp peak, and is then unreliable.", "Spin–orbit coupling takes the ground state's largest spin moment from 0.53 to 0.30 μB."]}, "run_times": {"this_property": ["r²SCAN single point with band energies (4 atoms, 3,456 k-points, bands at 114 k-points, spin-polarised): 38 s on 4 vCPUs (Intel Xeon).", "r²SCAN single point with band energies, 16 runs (4 atoms, 3,456 k-points, spin-polarised): from 12 s to 27 s (both of those: bands at 320 k-points) on 16 vCPUs, summing to 4.9 min.", "BoltzTraP2, band interpolation and Boltzmann transport, 4 runs (4 atoms): from 32 s (14 bands, 725 irreducible k-points) to 68 s (14 bands, 2,041 irreducible k-points) on 4 vCPUs (AMD EPYC), summing to 3.0 min.", "BoltzTraP2, band interpolation and Boltzmann transport (4 atoms, 14 bands, 5,517 irreducible k-points): 3.6 min on 32 vCPUs (AMD EPYC).", "Together these used 3.5 vCPU-hours."]}}